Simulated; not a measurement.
{"formula": "TlCuNpBr6", "space_group": "P-31c", "property": "Mössbauer parameters", "of": {"nucleus": "237Np"}, "method": {"name": "r²SCAN+rVV10", "program": "dft", "known_error": "In our tests its isomer shifts missed 6 measured ones by 6 mm/s on average, of a range of 92."}, "notes": ["The parameters are for atoms at rest. They are calculated with harder PAW data than usual. Velocities are for the γ ray of 59.54 keV. They are calculated without the U, on the structure and in the magnetic order that r²SCAN+U+rVV10 gave. The coupling is eQVzz, for the ground level's tabulated quadrupole moment Q of +3886 mb (Stone, IAEA, INDC(NDS)-0833, 2021).", "The isomer shift is against NpAl₂, from the density at the nucleus by a straight line that is fitted to the measured shifts of 6 sites. So few sites, of which only one is in a metal, make the known error itself unsure. The one of Np(VI) was missed by 16 mm/s when it was left out of the fit. We haven't compared this nucleus's calculated couplings with measured ones.", "Spin–orbit coupling is left out, which can move the gradients at and beside Tl and Np. In our tests it moved some heavy elements' by next to nothing, and Bi's in Bi₂Se₃ by over half.", "The gradients are those of the magnetic state, whose order, uneven filling of the orbitals or slight distortion can give a site a gradient or an asymmetry that the structure's symmetry forbids.", "The remaining notes are on the crystal's structure and ground state.", "A partly filled 5f shell has several states in r²SCAN, and a calculation can end in one that is up to 0.1 eV per atom above the lowest, with another gap and another ranking of the magnetic orders.", "The ground state's moments on neptunium are the spins alone, without the orbital moments that spin–orbit coupling brings. The real moments on neptunium, and their order, may be quite different, or they may vanish.", "r²SCAN puts the filled 5f levels of neptunium too high and the empty ones too low, so the real gap may be much wider than r²SCAN's, as it was by 1.5 to 2 eV in our tests of three dioxides.", "r²SCAN+U+rVV10 can choose the wrong magnetic order, or give one to a crystal that really has none."], "caution": "The crystal's structure or ground state is in some doubt; see the notes after the results.", "structure": {"cell": {"a": 6.934, "c": 14.385}, "sites": [["Tl", "2b", 0, 0, 0], ["Cu", "2c", "1/3", "2/3", 0.25], ["Np", "2d", "2/3", "1/3", 0.25], ["Br", "12i", 0.0101, 0.3685, 0.1395]], "relaxed_in": "r²SCAN+U+rVV10 (U = 3 eV on Cu)", "starting_structure": "a calculated one from the Alexandria database"}, "values": {"sites": {"Np": {"isomer_shift_mm_per_s": 0, "quadrupole_coupling_mm_per_s": null}}}, "ground_state": {"method": "r²SCAN+U+rVV10", "program": "dft", "energy_above_hull_meV_per_atom": 56, "magnetic_order": "ferromagnetic", "kind_of_order_is_decided_in_this_method": false}, "notes_on_the_results": {"notes": ["At Np the calculation gives a quadrupole coupling eQVzz of −5.45 mm/s, from Vzz = −2.79 along c and η = 0, with Vzz in 10²¹ V/m².", "No quadrupole coupling is given as a value, since the f shell may be partly filled, and this calculation can't be relied on for which of its orbitals are filled.", "No hyperfine field is given, since at Np it usually comes mostly from the 5f electrons' orbital moment, which needs spin–orbit coupling.", "The remaining notes are on the crystal's structure and ground state.", "The magnetic order is undecided, since the lowest states are too close to rank with confidence."]}, "run_times": {"this_property": ["r²SCAN+rVV10 single point, 2 runs (18 atoms, spin-polarised): 29 s (32 k-points) and 43 s (75 k-points) on 16 vCPUs.", "r²SCAN+rVV10 single point with electric field gradients (18 atoms, 75 k-points, spin-polarised, 800 eV cutoff): 4.3 min on 16 vCPUs (Intel Xeon).", "Together these used 87 vCPU-minutes."]}}